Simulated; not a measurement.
{"formula": "Ag2Bi2Al2S3Cl8", "space_group": "P-62c", "property": "spin–orbit splittings at the band edges", "method": {"name": "r²SCAN with spin–orbit coupling", "program": "dft", "known_error": "In our tests on 11 semiconductors with no atom heavier than tellurium, r²SCAN's split-off energies were typically 5% under the measured ones (in Carrier and Wei, arXiv:cond-mat/0403409), while its gaps are usually too narrow, and its spin splittings have had only one test against measurement (Sakano et al., arXiv:1205.3005)."}, "notes": ["The bands, and so the gap, were made self-consistent with spin–orbit coupling, with no atom moved.", "The remaining notes are on the crystal's structure and ground state.", "r²SCAN+rVV10 puts Cu's and Ag's filled d levels too high, so such a compound's gap is typically 1 to 2 eV too narrow, and can close.", "With spin–orbit coupling a gap in r²SCAN+rVV10 is usually too narrow, so it needn't be nearer the real one than the gap without."], "caution": "The crystal's structure or ground state is in some doubt; see the notes after the results.", "values": {"r²SCAN_gap_without_the_coupling_eV": 2.17, "r²SCAN_gap_with_the_coupling_eV": 1.4, "valence_top_at": "Γ", "conduction_bottom_at": "Γ", "valence_spin_splitting_meV": 0, "conduction_spin_splitting_meV": 0, "conduction_spin_splitting_coefficient_α_eV_Å": "under 0.05"}, "measured": ["Measured: band gap 2.2 eV (powder, diffuse reflectance)."], "structure": {"cell": {"a": 6.892, "c": 22.016}, "sites": [["Ag", "2b", 0, 0, 0.25], ["Ag", "2c", "1/3", "2/3", 0.25], ["Bi", "4f", "1/3", "2/3", 0.6709], ["Al", "4f", "1/3", "2/3", 0.0802], ["S", "6h", 0.3794, 0.0475, 0.25], ["Cl", "4f", "1/3", "2/3", 0.5157], ["Cl", "12i", 0.099, 0.7592, 0.1165]], "relaxed_in": "r²SCAN+rVV10", "starting_structure": "a calculated one from the Materials Project"}, "ground_state": {"method": "r²SCAN+rVV10", "program": "dft", "energy_above_hull_meV_per_atom": 6, "magnetic_order": "none"}, "notes_on_the_results": {"notes": ["Without the coupling, neither edge is a threefold level that lies clear of the other bands, so no split-off energy is given.", "Spins at the valence edge: the band's two branches lie within 1 meV of each other. At Γ the level is fourfold, or nearly, so no one linear coefficient describes it.", "Spins at the conduction edge: the band's two branches lie within 1 meV of each other. Near Γ they have no splitting that is linear in k, or one with a coefficient under 0.05 eV Å.", "The remaining notes are on the crystal's structure and ground state.", "The ground state's band edges weren't searched for again with spin–orbit coupling, so its gap with that may be too wide."]}, "run_times": {"this_property": ["r²SCAN single point (34 atoms, 16 k-points): 21 s on 4 vCPUs (AMD EPYC).", "r²SCAN single point (34 atoms, 72 k-points): 23 s on 16 vCPUs (AMD EPYC).", "r²SCAN single point with band energies (34 atoms, 16 k-points, bands at 14 k-points): 23 s on 16 vCPUs (AMD EPYC).", "r²SCAN single point with band energies (34 atoms, 16 k-points, bands at 3 k-points): 31 s on 4 vCPUs (AMD EPYC).", "r²SCAN+SOC single point with band energies (34 atoms, 16 k-points, with a search for the band edges over many further k-points): 2.9 min on 16 vCPUs (AMD EPYC).", "Together these used 61 vCPU-minutes."]}}